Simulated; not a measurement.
{"formula": "Sc4W2In3C3", "space_group": "C2/c", "property": "plasma frequency and Fermi velocity", "method": {"name": "r²SCAN", "program": "The DFT code and BoltzTraP2 26.3.1", "known_error": "In our tests on 28 metals, its plasma frequencies missed the measured ones by 13% in the median and were mostly too high, most of all in the magnets Fe and FeSn, at 1.7 and 2.6 times the measured."}, "notes": ["BoltzTraP2 interpolated the bands from 1116 irreducible k-points. The sums over the Fermi surface are at 300 K, without spin–orbit coupling. The plasma frequency is Drude's, unscreened. All electrons are taken to have one mean free path λ, which isn't calculated. Correlations that make electrons heavier are left out."], "values": {"plasma_frequency_eV": 2.94, "rms_fermi_velocity_1e5_m_per_s": 4.21, "resistivity_times_mean_free_path_1e-16_ohm_m2": 26.0, "lowest_plasma_frequency_eV": 1.3, "highest_plasma_frequency_eV": 3.51, "resistivity_times_mean_free_path_along_best_axis_1e-16_ohm_m2": 18.4, "resistivity_times_mean_free_path_along_worst_axis_1e-16_ohm_m2": 109}, "structure": {"cell": {"a": 9.76, "b": 5.676, "c": 14.745, "beta": 103.14}, "sites": [["Sc", "8f", 0.1125, 0.0716, 0.0865], ["Sc", "8f", 0.2151, 0.0903, 0.4134], ["W", "8f", 0.0647, 0.4118, 0.9303], ["In", "4e", 0, 0.8858, 0.25], ["In", "8f", 0.1516, 0.4311, 0.2475], ["C", "4c", 0.25, 0.25, 0], ["C", "8f", 0.0785, 0.2642, 0.4999]], "relaxed_in": "r²SCAN", "starting_structure": "a calculated one from the Open Quantum Materials Database"}, "ground_state": {"method": "r²SCAN", "program": "dft", "energy_above_hull_meV_per_atom": 0, "magnetic_order": "none"}, "notes_on_the_results": {"notes": ["The plasma frequency is 3.51 eV along a, 3.46 along b and 1.30 normal to the ab plane, with a root mean square of 2.94. On their own k-mesh, these sums have 0.31 states per eV and atom at the Fermi level.", "The resistivity times λ is 18.4 × 10⁻¹⁶ Ω m² along a, 19.2 along b and 109 normal to the ab plane, with a harmonic mean of 26.0."]}, "run_times": {"this_property": ["r²SCAN single point with band energies, 7 runs (24 atoms, 120 k-points): from 23 s (bands at 57 k-points) to 92 s (bands at 1,116 k-points) on 16 vCPUs (AMD EPYC), summing to 7.3 min.", "BoltzTraP2, band interpolation and Boltzmann transport, 4 runs (24 atoms, 7 bands): from 2 s (57 irreducible k-points) to 7 s (1,116 irreducible k-points) on 4 vCPUs (AMD EPYC), summing to 16 s.", "Together these used 2.0 vCPU-hours."]}}